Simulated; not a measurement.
{"case": "H as an interstitial at the interface of CoSi₂(001) on Si(001), sevenfold", "method": "The results below are calculated by density functional theory, and not measured. Each follows the name of its functional. The learned potential PET-MAD relaxed 211 starting structures. From its lowest, the roomiest holes, forms found in other regions and displacements of the best, r²SCAN in our DFT code (PAW, 500 eV, Gaussian smearing of 0.1 eV) relaxed 36 to 0.02 eV/Å on a shifted 3×3 k-mesh, and gave the listed sites' values on 6×6. The slab has a dipole correction. Its two ends are held, at the distance that PET-MAD's relaxation or else the clean cell gave, unless r²SCAN's stress across it was over 0.3 GPa and so reset that. HSE06, also in our DFT code, ran on the whole cell at r²SCAN's structures. Its value is its difference from r²SCAN on 4×4, added to r²SCAN's. Taking that on 3×3 instead moves the energies and shifts that are given by up to 0.05 eV. For 2 of HSE06's sites our DFT code warned that a state with a gap or unpaired electrons might lie lower, which wasn't pursued. Band edges are the bulk crystal's in the same functional, placed in the cell by the potential at its atoms. For the lower density, only each region's lowest site, and any undistorted rival of a distorted one, were relaxed again by r²SCAN in a wider cell, with spin where they had it and values on 3×3. The meshes leave a change of under about 0.03 eV between the densities unresolved. A site has spin only where a moment is given. Nothing has spin–orbit coupling.", "check_against_measurements": "This method failed its check against measurements: r²SCAN missed 14 segregation and partition energies at silicides and germanides by 0.46 eV (root mean square), against 0.28 eV for guessing zero, though nearly all of those rest on one study each and about half weren't at equilibrium. Its shifts at the lowest site missed 22 measured changes in the effective barrier, mostly at unknown densities of dopant, by 0.26 eV, against 0.29 eV for guessing no change, and had the right sign for only 11 of the 15 that were 0.1 eV or more. No measurement tested the segregation energy from the semiconductor's interior, which site is lowest, the barriers themselves, or any value in HSE06 or at the lower density.", "numerical_checks": "In 24 cases at contacts, r²SCAN single points in VASP came within 0.08 eV of our DFT code's for one segregation energy each and any shift, and a finer k-mesh moved those by up to 0.04 eV. A longer search found no lower site for that energy but for a form of Se in Si that only a dense sheet can take. A slab thinner by a fifth moved four dopants' energies at one contact by up to 0.07 eV from the semiconductor's interior and 0.13 eV from the metal's.", "limits": "This is one ordered interface at 0 K, with one dopant atom in each cell. It has no steps, dislocations, vacancies, clusters or second phases, which can dominate a real sample, and nothing tests whether so much of the dopant would dissolve.", "interface": "Calculated figures here are r²SCAN's, unless another method is named. CoSi₂ (fluorite type, space group Fm-3m, with a = 5.32 Å before straining) is laid with its (001) face on Si(001), and its [1 0 0] direction along the semiconductor's [1 0 0]. The semiconductor has r²SCAN's own lattice, and the contact is strained to fit it, by +2.4% both along that direction and across it. That leaves it under a mean tension of 3.8 GPa, which a relaxed film lacks. That stress lowers a dopant's energy inside the contact by about 0.12 eV for each 5 Å³ that it adds, and does the opposite for one that shrinks the crystal. The Si ends in a plane of 4 Si, with 2 bonds between those atoms. The next plane has 4 Co, and the one over it 8 Si. The bonds from the semiconductor to the contact, up to 1.2 times the sum of the covalent radii, are 12 Si–Co of 2.31 to 2.33 Å and 4 Si–Si of 2.48 Å. Each Co atom at the interface has seven Si neighbours. The slab has 30 Å of the semiconductor under 14 Å of the contact. The contact's far face is held on the strained crystal's sites, and is bare. Hydrogen closes every bond of the semiconductor's far face. The learned potential PET-MAD searched over where each crystal ends and how the two lie, with single atoms of Co and Si added or removed, and r²SCAN relaxed 10 of its lowest structures. This one was picked for its whole plane of sevenfold Co, and lay about 0.1 J/m² over the lowest. Short anneals with that potential then found no lower arrangement of the same atoms. The search may have missed a lower structure, and kept only abrupt ones, so any mixing or further reaction of the two crystals is left out. The structure wasn't compared with a measured one.", "definitions": "The segregation energy is that of the cell with H on the lowest site found at the interface, less that with it on the lowest found in one side's interior, both as an interstitial. It is negative where the dopant prefers the interface, which reaches from about 3.8 Å under the boundary to 3.8 Å over it. The boundary is the height at which Si, below, meets CoSi₂. The energies in sites count from that lowest site at the interface. Every cell is neutral and has one dopant, so in an interior too the dopants form a sheet. Its carriers can pass to the other side, 1 to 2 nm away, so that reference isn't a bulk crystal's at a set Fermi level. The shift is the doped cell's barrier for electrons less the clean cell's, from the electrostatic potential at the deep atoms of each side, so that it includes any band bending in the first 1 to 2 nm. The barrier for holes changes by as much the other way. A barrier lies between the Fermi level and a band edge of bulk Si, and is negative where the Fermi level is in that band. H was also tried in place of Co or Si, with DFT only where the potential put that near the lowest. Sites that replace different atoms are compared at the chemical potentials that the crystals Si and CoSi₂ set.", "warnings": ["In r²SCAN the fit leaves CoSi₂ under a mean tension of 3.8 GPa, which can move a misfitting dopant's energy there by tenths of an eV from a relaxed film's."], "dopant_density_in_1e14_per_cm2": 1.69, "segregation_energy_eV": {"from the interior of Si": {"r2SCAN": -1.91, "HSE06": -2.14}, "from the interior of CoSi₂": {"r2SCAN": -0.99, "HSE06": -0.96}}, "electron_barrier_shift_eV": {"r2SCAN": 0.0, "HSE06": -0.01}, "lowest_site_at_the_interface": {"relaxed_in": "r2SCAN", "place": "the interface", "sort": "as an interstitial", "height_over_the_boundary_A": 0.2, "neighbours": "1 Si at 1.72 Å and 2 Co at 1.84 to 1.86 Å"}, "partition_energy_eV": {"inside CoSi₂ less inside Si": {"r2SCAN": -0.92, "HSE06": -1.18}}, "barriers_eV": {"r2SCAN": {"clean": {"for electrons": 0.49, "for holes": 0.28}, "doped": {"for electrons": 0.49, "for holes": 0.28}}, "HSE06": {"clean": {"for electrons": 0.68, "for holes": 0.47}, "doped": {"for electrons": 0.67, "for holes": 0.48}}}, "at_a_lower_density_in_r2SCAN": {"dopant_density_in_1e14_per_cm2": 0.84, "segregation_energy_eV": {"from the interior of Si": -1.88, "from the interior of CoSi₂": -0.93}, "electron_barrier_shift_eV": 0.01, "neighbours_at_the_interface": "1 Si at 1.72 Å and 2 Co at 1.83 Å"}, "sites": [{"relaxed_in": "r2SCAN", "place": "the interior of Si", "sort": "as an interstitial", "height_over_the_boundary_A": -16.1, "neighbours": "2 Si at 1.61 Å", "counts_as_the_interface": false, "energy_eV": {"r2SCAN": 1.91, "HSE06": 2.14}, "raises_the_upper_ends_levels_against_the_lowers_by_eV": {"r2SCAN": 0.53}}, {"relaxed_in": "r2SCAN", "place": "the interface", "sort": "as an interstitial", "height_over_the_boundary_A": -2.0, "neighbours": "2 Si at 1.63 to 1.87 Å", "counts_as_the_interface": true, "energy_eV": {"r2SCAN": 0.9}, "electron_barrier_shift_eV": {"r2SCAN": -0.04}}, {"relaxed_in": "r2SCAN", "place": "the interface", "sort": "as an interstitial", "height_over_the_boundary_A": -0.7, "neighbours": "2 Si at 1.64 Å", "counts_as_the_interface": true, "energy_eV": {"r2SCAN": 0.56}, "electron_barrier_shift_eV": {"r2SCAN": -0.04}}, {"relaxed_in": "r2SCAN", "place": "the interface", "sort": "as an interstitial", "height_over_the_boundary_A": 0.2, "neighbours": "1 Si at 1.72 Å and 2 Co at 1.84 to 1.86 Å", "counts_as_the_interface": true, "energy_eV": {"r2SCAN": 0.0, "HSE06": 0.0}, "electron_barrier_shift_eV": {"r2SCAN": 0.0, "HSE06": -0.01}}, {"relaxed_in": "r2SCAN", "place": "the interface", "sort": "as an interstitial", "height_over_the_boundary_A": 0.3, "neighbours": "2 Co at 1.72 to 1.73 Å and 1 Si at 1.74 Å", "counts_as_the_interface": true, "energy_eV": {"r2SCAN": 0.65}, "electron_barrier_shift_eV": {"r2SCAN": -0.04}}, {"relaxed_in": "r2SCAN", "place": "the interior of CoSi₂", "sort": "as an interstitial", "height_over_the_boundary_A": 6.7, "neighbours": "1 Co at 1.45 Å", "counts_as_the_interface": false, "energy_eV": {"r2SCAN": 1.0}}, {"relaxed_in": "r2SCAN", "place": "the interior of CoSi₂", "sort": "as an interstitial", "height_over_the_boundary_A": 7.3, "neighbours": "1 Co at 1.45 Å", "counts_as_the_interface": false, "energy_eV": {"r2SCAN": 0.99, "HSE06": 0.96}}], "change_in_an_electrons_potential_energy": {"about": "In r²SCAN, with the dopant on that lowest site: the median over the other atoms in slices of 4 Å, against the deep atoms of Si.", "height_over_the_boundary_A": [-30, -26, -22, -18, -14, -10, -6, -2, 2, 6, 10, 14], "eV": [0.0, 0.0, 0.0, 0.0, 0.0, 0.0, 0.0, 0.0, -0.03, 0.01, 0.0, 0.01]}, "structures": {"about": "Cartesian positions in Å, both relaxed in r²SCAN. The doped one has the lowest site at the interface, and began with the dopant in a hole of the clean one. Atoms count from 1.", "cell": [[7.6993, 0.0, 0.0], [0.0, 7.6993, 0.0], [0.0, 0.0, 59.48]], "boundary_z": 38.18, "held_atoms": [1, 2, 9, 10, 17, 18, 25, 26, 33, 34, 35, 36, 37, 38, 39, 40, 146, 147, 148, 154, 155, 156, 162, 163, 164, 170, 171, 172], "clean": ["Si 1.599 5.771 7.873", "Si 1.946 7.696 9.159", "Si 3.868 3.846 10.517", "Si 3.832 5.771 11.877", "Si 5.757 1.921 13.237", "Si 5.760 3.846 14.598", "Si 7.685 7.695 15.959", "Si 7.686 1.921 17.321", "Si 1.598 1.921 7.873", "Si 1.947 3.846 9.159", "Si 3.867 7.696 10.517", "Si 3.832 1.921 11.877", "Si 5.757 5.771 13.238", "Si 5.760 7.696 14.598", "Si 7.686 3.845 15.959", "Si 7.686 5.770 17.320", "Si 5.449 5.771 7.873", "Si 5.796 7.695 9.159", "Si 0.018 3.846 10.518", "Si 7.681 5.771 11.877", "Si 1.907 1.921 13.237", "Si 1.911 3.846 14.598", "Si 3.836 7.695 15.959", "Si 3.837 1.921 17.321", "Si 5.449 1.921 7.873", "Si 5.797 3.846 9.158", "Si 0.018 7.695 10.518", "Si 7.681 1.921 11.877", "Si 1.907 5.771 13.238", "Si 1.911 7.696 14.598", "Si 3.836 3.845 15.959", "Si 3.837 5.770 17.320", "H 0.125 5.770 7.671", "H 2.165 5.771 6.500", "H 2.165 1.922 6.500", "H 0.125 1.922 7.671", "H 3.975 5.770 7.671", "H 6.015 5.771 6.500", "H 3.975 1.921 7.671", "H 6.015 1.921 6.500", "Si 1.912 5.770 18.681", "Si 1.913 7.694 20.043", "Si 3.838 3.846 21.404", "Si 3.840 5.770 22.767", "Si 5.765 1.920 24.123", "Si 5.766 3.842 25.487", "Si 7.691 7.698 26.848", "Si 7.692 1.920 28.217", "Si 1.918 5.770 29.559", "Si 1.920 7.683 30.931", "Si 3.845 3.857 32.292", "Si 1.912 1.920 18.682", "Si 1.913 3.846 20.042", "Si 3.838 7.694 21.404", "Si 3.840 1.920 22.763", "Si 5.765 5.770 24.129", "Si 5.766 7.697 25.487", "Si 7.691 3.841 26.848", "Si 7.692 5.770 28.201", "Si 1.918 1.920 29.581", "Si 1.920 3.857 30.931", "Si 3.845 7.683 32.292", "Si 5.762 5.770 18.681", "Si 5.763 7.694 20.043", "Si 7.688 3.846 21.404", "Si 7.689 5.770 22.767", "Si 1.915 1.920 24.123", "Si 1.916 3.842 25.487", "Si 3.841 7.699 26.848", "Si 3.843 1.920 28.217", "Si 5.768 5.770 29.559", "Si 5.769 7.682 30.931", "Si 7.694 3.857 32.292", "Si 5.762 1.921 18.682", "Si 5.763 3.846 20.043", "Si 7.688 7.694 21.404", "Si 7.689 1.920 22.763", "Si 1.915 5.770 24.128", "Si 1.916 7.697 25.487", "Si 3.842 3.841 26.848", "Si 3.843 5.770 28.201", "Si 5.768 1.920 29.581", "Si 5.769 3.857 30.931", "Si 7.694 7.683 32.292", "Si 3.846 5.770 33.680", "Si 5.771 1.920 34.978", "Si 5.773 3.821 36.381", "Si 7.698 0.709 37.637", "Si 3.846 1.920 33.625", "Si 5.771 5.770 35.058", "Si 5.773 0.019 36.381", "Si 7.698 3.131 37.637", "Si 7.696 5.770 33.680", "Si 1.921 1.920 34.978", "Si 1.923 3.821 36.381", "Si 3.848 0.709 37.637", "Si 7.696 1.920 33.625", "Si 1.921 5.770 35.058", "Si 1.923 0.019 36.381", "Si 3.848 3.131 37.637", "Co 5.773 3.785 38.724", "Si 7.698 3.821 40.020", "Si 5.776 5.769 39.961", "Co 3.849 1.920 41.366", "Si 5.774 1.919 42.620", "Si 3.850 3.871 42.597", "Co 1.926 7.679 43.889", "Co 5.773 0.054 38.724", "Si 7.698 0.018 40.020", "Si 5.774 1.920 40.096", "Co 3.851 5.769 41.255", "Si 5.775 5.769 42.556", "Si 3.850 7.667 42.597", "Co 1.926 3.858 43.888", "Co 1.924 3.786 38.724", "Si 3.849 3.821 40.020", "Si 1.926 5.769 39.961", "Co 7.699 1.919 41.366", "Si 1.925 1.919 42.620", "Si 7.700 3.871 42.597", "Co 5.775 7.679 43.889", "Co 1.924 0.054 38.724", "Si 3.849 0.018 40.020", "Si 1.925 1.920 40.096", "Co 7.700 5.769 41.256", "Si 1.926 5.769 42.556", "Si 7.700 7.667 42.597", "Co 5.775 3.858 43.888", "Si 3.850 -0.003 45.192", "Si 1.925 1.919 45.200", "Co 7.700 5.769 46.493", "Si 3.850 3.841 45.192", "Si 1.925 5.769 45.202", "Co 7.700 1.919 46.500", "Si 7.700 -0.003 45.192", "Si 5.775 1.919 45.200", "Co 3.850 5.769 46.493", "Si 7.700 3.841 45.192", "Si 5.775 5.769 45.202", "Co 3.850 1.919 46.500", "Si 1.925 5.768 47.794", "Si 7.699 7.688 47.800", "Co 5.775 3.844 49.102", "Si 7.699 3.842 50.396", "Si 5.774 5.768 50.394", "Co 3.849 1.918 51.686", "Si 5.774 1.919 52.980", "Si 3.849 3.843 52.980", "Si 1.925 1.919 47.794", "Si 7.699 3.849 47.800", "Co 5.775 7.693 49.102", "Si 7.699 7.694 50.396", "Si 5.774 1.919 50.393", "Co 3.849 5.768 51.686", "Si 5.774 5.768 52.980", "Si 3.849 7.693 52.980", "Si 5.775 5.768 47.794", "Si 3.850 7.688 47.800", "Co 1.925 3.844 49.102", "Si 3.850 3.842 50.396", "Si 1.924 5.768 50.394", "Co 0.000 1.918 51.686", "Si 1.924 1.919 52.980", "Si 0.000 3.843 52.980", "Si 5.775 1.919 47.795", "Si 3.850 3.849 47.800", "Co 1.925 7.693 49.102", "Si 3.850 7.694 50.396", "Si 1.924 1.919 50.393", "Co 0.000 5.768 51.686", "Si 1.924 5.768 52.980", "Si 0.000 7.693 52.980"], "doped": ["Si 1.599 5.771 7.873", "Si 1.946 7.696 9.159", "Si 3.868 3.846 10.517", "Si 3.831 5.771 11.877", "Si 5.756 1.921 13.237", "Si 5.760 3.846 14.598", "Si 7.685 7.696 15.958", "Si 7.685 1.921 17.320", "Si 1.598 1.921 7.874", "Si 1.947 3.846 9.159", "Si 3.867 7.696 10.517", "Si 3.831 1.921 11.877", "Si 5.756 5.771 13.237", "Si 5.760 7.696 14.598", "Si 7.685 3.846 15.958", "Si 7.685 5.771 17.319", "Si 5.449 5.771 7.873", "Si 5.796 7.695 9.159", "Si 0.018 3.846 10.518", "Si 7.681 5.771 11.877", "Si 1.907 1.921 13.237", "Si 1.910 3.846 14.598", "Si 3.835 7.696 15.958", "Si 3.836 1.921 17.320", "Si 5.449 1.921 7.873", "Si 5.797 3.846 9.158", "Si 0.018 7.696 10.518", "Si 7.681 1.921 11.877", "Si 1.907 5.771 13.237", "Si 1.910 7.696 14.598", "Si 3.835 3.846 15.958", "Si 3.836 5.771 17.319", "H 0.125 5.770 7.671", "H 2.165 5.771 6.500", "H 2.165 1.922 6.500", "H 0.125 1.922 7.671", "H 3.975 5.770 7.671", "H 6.015 5.771 6.500", "H 3.975 1.921 7.671", "H 6.015 1.921 6.500", "Si 1.911 5.771 18.680", "Si 1.912 7.695 20.041", "Si 3.837 3.847 21.402", "Si 3.837 5.771 22.765", "Si 5.762 1.921 24.121", "Si 5.763 3.843 25.484", "Si 7.688 7.699 26.846", "Si 7.688 1.921 28.214", "Si 1.915 5.770 29.555", "Si 1.915 7.684 30.925", "Si 3.839 3.857 32.289", "Si 1.911 1.921 18.681", "Si 1.912 3.846 20.041", "Si 3.837 7.695 21.402", "Si 3.837 1.921 22.761", "Si 5.762 5.771 24.126", "Si 5.763 7.698 25.484", "Si 7.688 3.842 26.845", "Si 7.688 5.770 28.199", "Si 1.915 1.921 29.576", "Si 1.916 3.856 30.926", "Si 3.838 7.684 32.288", "Si 5.761 5.771 18.680", "Si 5.761 7.695 20.041", "Si 7.686 3.847 21.402", "Si 7.687 5.771 22.765", "Si 1.913 1.921 24.122", "Si 1.914 3.843 25.485", "Si 3.839 7.699 26.846", "Si 3.840 1.921 28.214", "Si 5.764 5.771 29.558", "Si 5.765 7.684 30.929", "Si 7.692 3.856 32.289", "Si 5.761 1.921 18.681", "Si 5.761 3.847 20.041", "Si 7.686 7.695 21.402", "Si 7.687 1.921 22.761", "Si 1.913 5.771 24.127", "Si 1.914 7.698 25.485", "Si 3.839 3.842 26.845", "Si 3.840 5.770 28.199", "Si 5.764 1.921 29.579", "Si 5.765 3.858 30.930", "Si 7.692 7.684 32.288", "Si 3.837 5.771 33.676", "Si 5.766 1.920 34.972", "Si 5.768 3.822 36.364", "Si 7.686 0.708 37.649", "Si 3.838 1.920 33.623", "Si 5.767 5.770 35.043", "Si 5.767 0.019 36.364", "Si 7.685 3.130 37.648", "Si 7.695 5.771 33.676", "Si 1.917 1.919 34.979", "Si 1.918 3.815 36.384", "Si 3.850 0.708 37.649", "Si 7.694 1.920 33.623", "Si 1.917 5.769 35.064", "Si 1.918 0.023 36.385", "Si 3.850 3.130 37.648", "Co 5.768 3.946 38.689", "Si 7.696 3.854 40.018", "Si 5.770 5.768 40.103", "Co 3.851 1.917 41.306", "Si 5.770 1.917 42.579", "Si 3.848 3.836 42.598", "Co 1.922 7.693 43.887", "Co 5.768 -0.108 38.690", "Si 7.697 -0.021 40.018", "Si 5.770 1.917 39.964", "Co 3.853 5.766 41.323", "Si 5.771 5.766 42.626", "Si 3.848 7.697 42.598", "Co 1.922 3.840 43.886", "Co 1.918 3.844 38.715", "Si 3.841 3.855 40.018", "Si 1.921 5.768 40.011", "Co 7.688 1.916 41.306", "Si 1.920 1.917 42.580", "Si 7.694 3.836 42.598", "Co 5.772 7.696 43.897", "Co 1.918 -0.009 38.715", "Si 3.840 -0.022 40.018", "Si 1.920 1.918 40.017", "Co 7.688 5.766 41.322", "Si 1.921 5.767 42.585", "Si 7.694 7.696 42.598", "Co 5.772 3.836 43.897", "Si 3.843 0.000 45.192", "Si 1.923 1.917 45.200", "Co 7.698 5.767 46.489", "Si 3.843 3.834 45.192", "Si 1.923 5.766 45.197", "Co 7.699 1.917 46.506", "Si 7.700 0.000 45.192", "Si 5.772 1.917 45.204", "Co 3.847 5.767 46.489", "Si 7.700 3.834 45.192", "Si 5.772 5.766 45.207", "Co 3.846 1.917 46.506", "Si 1.923 5.767 47.792", "Si 7.698 7.686 47.799", "Co 5.773 3.845 49.102", "Si 7.698 3.842 50.397", "Si 5.774 5.767 50.393", "Co 3.849 1.918 51.686", "Si 5.774 1.919 52.980", "Si 3.850 3.843 52.980", "Si 1.923 1.918 47.796", "Si 7.698 3.848 47.799", "Co 5.773 7.690 49.102", "Si 7.698 7.694 50.397", "Si 5.774 1.918 50.392", "Co 3.849 5.768 51.686", "Si 5.774 5.768 52.980", "Si 3.850 7.693 52.980", "Si 5.772 5.767 47.794", "Si 3.848 7.686 47.799", "Co 1.923 3.845 49.103", "Si 3.848 3.842 50.397", "Si 1.924 5.767 50.393", "Co 0.000 1.918 51.686", "Si 1.924 1.919 52.980", "Si 0.000 3.843 52.980", "Si 5.772 1.918 47.796", "Si 3.848 3.848 47.799", "Co 1.923 7.690 49.103", "Si 3.848 7.694 50.397", "Si 1.924 1.918 50.393", "Co 0.000 5.768 51.686", "Si 1.924 5.768 52.980", "Si 0.000 7.693 52.980", "H 5.771 5.758 38.387"]}, "run_times": ["r²SCAN relaxation in our DFT code, 41 runs (172 to 345 atoms): 192 to 1,481 s each on 16 vCPUs (AMD EPYC).", "search of the dopant's sites with the learned potential PET-MAD (172 atoms): 1,247 s on 16 vCPUs (AMD EPYC).", "r²SCAN single point in our DFT code, 23 runs (2 to 345 atoms): 3 to 846 s each on 16 vCPUs (AMD EPYC).", "run in our DFT code that needed a larger machine, 4 runs (172 to 173 atoms): 372 to 490 s each on 32 vCPUs (AMD EPYC).", "HSE06 single point in our DFT code, 4 runs (172 to 173 atoms): 456 to 622 s each on 60 vCPUs (AMD EPYC, Intel Xeon).", "HSE06 single point in our DFT code, 4 runs (172 to 173 atoms): 307 to 438 s each on 32 vCPUs (AMD EPYC).", "r²SCAN band edges of a bulk crystal in our DFT code, 2 runs (2 atoms): 5 s each on 16 vCPUs (AMD EPYC).", "HSE06 band edges of a bulk crystal in our DFT code (2 atoms): 7 s on 16 vCPUs (AMD EPYC)."]}